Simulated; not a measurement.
{"formula": "ZrVGe", "space_group": "I4/mmm", "property": "surface energy and work function", "of": {"face": "(1 0 1)", "termination": "half a plane of V, with Zr at 0.64 Å beneath it as cut"}, "method": {"name": "r²SCAN on a slab", "program": "dft", "known_error": "In our r²SCAN tests on four faces of Fe and Ni, work functions were 0.25 to 1.0 eV too low, and Fe's mean surface energy matched measurement; other magnets' are untested."}, "notes": ["Those differ slightly, which adds to the error of any difference between the runs, and can by itself fail a check.", "The slab was started in the crystal's magnetic order, and no other was tried at the face.", "The surface stress is rough: in our test on one face of a metal, it went from 0.8 to 1.9 N/m with the mesh and the thickness.", "The moments are sizes, for each element's outermost atoms, however deep those lie. Each is within a sphere whose radius is about 0.4 of its atom's shortest bond, so a change in that bond at the face changes the value by that alone.", "The cut leaves half of one plane on each side, and a face that ends in a whole plane can have very different values.", "The slab is bare and stoichiometric. A learned potential (PET-OMat) chose its cut and starting positions, from which r²SCAN relaxed it. A reconstruction may have been missed, and no other thickness was tried."], "caution": "The crystal's structure or ground state is in some doubt; see the notes after the results.", "values": {"surface_energy_J_per_m2": 2.49, "work_function_eV": 3.33, "tensile_surface_stress_averaged_over_directions_N_per_m": 1.1, "outer_atoms_move_out_from_slab_middle_A": {"V": -0.09}, "moment_within_spheres_of_topmost_atoms_μB": {"V": 2.23}, "their_moment_within_spheres_in_the_crystal_μB": {"V": 1.26}}, "structure": {"cell": {"a": 3.759, "c": 14.547}, "sites": [["Zr", "4e", 0, 0, 0.1763], ["V", "4c", 0, 0.5, 0], ["Ge", "4e", 0, 0, 0.3721]], "relaxed_in": "r²SCAN", "starting_structure": "a calculated one from the Materials Project", "slab": {"atoms": 36, "thickness_A": 10.9, "surface_cell": {"a": 3.76, "b": 15.03, "gamma": 90.0}}}, "ground_state": {"method": "r²SCAN", "program": "dft", "energy_above_hull_meV_per_atom": 0, "magnetic_order": "antiferromagnetic"}, "notes_on_the_results": {"notes": ["The cut breaks 14.2 Zr–Ge (2.75 Å), 14.2 Zr–V (3.18 Å), 10.6 Zr–Zr (3.42 to 3.76 Å), 7.1 V–Ge (2.64 Å) and 7.1 V–V (2.66 Å) bonds per nm², for the two new faces together.", "Another cut of this face gives 2.49 J/m², as the mean of its two sides.", "Another cut of this face gives 2.51 J/m², as the mean of its two sides.", "The remaining notes are on the crystal's structure and ground state.", "Only some starts reach its moments, and DFT often gives such a metal moments that the real one lacks, so this one's may not be real."]}, "run_times": {"this_property": ["The learned potential PET-OMat, first guess at the structure, which DFT may not use (12 atoms): 6 s on 4 vCPUs (AMD EPYC).", "The learned potential PET-OMat, screening and relaxations of candidate slabs, 3 runs (at most 96 atoms): from 38 s (1 face) to 2.6 min (12 faces) on 16 vCPUs, summing to 3.9 min.", "r²SCAN relaxation in a fixed cell, 6 runs (spin-polarised, cell with vacuum): from 46 s (12 atoms, 100 k-points, 5 steps) to 15 min (48 atoms, 20 k-points, 6 steps) on 16 vCPUs (AMD EPYC), summing to 41 min.", "r²SCAN single point, 9 runs (spin-polarised): from 28 s (12 atoms, 1,125 k-points) to 7.6 min (48 atoms, 45 k-points, cell with vacuum) on 16 vCPUs (AMD EPYC), summing to 30 min.", "r²SCAN relaxation in a fixed cell (36 atoms, 30 k-points, spin-polarised, cell with vacuum, 9 steps): 44 min on 16 vCPUs (AMD EPYC).", "Together these used 32 vCPU-hours.", "These runs were for 6 cuts of its faces together."]}}